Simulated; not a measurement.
{"film": "amorphous In–Ga–Zn oxide (In:Ga:Zn = 1:3:2)", "defect": "one added O", "method": "Plane-wave PAW DFT in our DFT code, at the one k-point (¼, ¼, ¼) and at the film's own fixed lattice. r²SCAN found the structures, with the middle of a smooth cutoff at 330 eV in the searches and then at 540 eV. HSE06, DD-PBE0 and HISS are single points at those structures, at 510 eV. DD-PBE0 has 1/ε∞ = 0.294 of exact exchange, by the film's calculated ε∞, and HISS is a double range-separated hybrid. An even number of electrons was relaxed without spin, and then tested for a lower magnetic state in r²SCAN, but in the hybrids only at a peroxide's saddles with a narrow gap. \"HSE06, relaxed\" is no single point, but has each structure converged again in HSE06. At each charge DFT relaxed starting structures about the site. Where a first round of those gave a form of the wanted sort, with an even number of electrons, a learned potential proposed more. The lowest form of that sort was taken, which needn't be the lowest in the cell. Where hops were searched, it then settled, step by step, into any lower minimum that it reaches with its charge kept, either over less than 0.2 eV or, if that minimum is no hop away, by a way no higher than its lowest hop. The film wasn't annealed about it. At −2 the added O is an oxide ion like the rest, and is taken to be the one that is left over when all O are matched to the perfect film's sites by the least movement. At 0 two O are bonded, as a peroxide. The first starts lay within about 3.5 Å of the chosen O, and were followed wherever they relaxed to. The charge −1, which has one hole within 4.2 Å of the added O, was searched from their forms. A single hole counts as trapped if two atoms have at least 0.45 of its spin in r²SCAN, by Hirshfeld's moments. r²SCAN tends to spread a hole, and to distort the film too little about it. It may find none where a hybrid would, and the hybrids' single points may bind one too weakly. That, or a missed form, would make the correlation energy U too low. So a hole was also relaxed in HSE06 directly, with the metals pushed back from one O near the defect, and the spin set there. It began from r²SCAN's lowest minimum, or from the form with no hole, and r²SCAN's starts may include its result. In \"HSE06, relaxed\", levels and comparisons between sites take the lower of the two forms, unless that hole went over 4.2 Å away. Where it's over 0.1 eV the lower, those comparisons leave out the other methods' values that involve this charge, as a film's means always do. They leave out those values in every method where HSE06's hole didn't stay at the defect, and r²SCAN's lies over 0.2 eV above one that spread or went elsewhere. A formation energy has the Fermi level at the same method's conduction edge, counts O from ½O₂ at rest, and has Kumagai and Oba's correction for a charge's images. A level (q/q′) is the Fermi level at which those charges' lowest forms tie. Unless they say otherwise, levels are counted from the same method's conduction edge in the perfect cell, with its atoms at rest, so a positive one is in the band. The valence edge is that cell's highest filled level, and a level under it means that the holes would rather be in the band. Two charges' forms may lie at different places, and what is calculated from both then includes the energy of that move. A site that has no such form, as one that traps nothing, has no value. Two sites that lead to one form count once. Each quantity is over the sites that have it in all the methods shown, if there are at least four, and a method that lacks over a fifth of its sites isn't shown. Any groups are by the metals about the defect's anion, or for a level or a filling about the O that was taken out.", "film's_making": "The film is modelled by 8 cubic, periodic and stoichiometric cells of 168 atoms, with no surface and no hydrogen of their own. A learned potential cooled each from a melt, at 10 K/ps from 1,900 to 700 K, at no pressure. r²SCAN relaxed the cells to zero pressure, though a cube keeps a shear stress of about 1 GPa, and aged them: it put a vacancy (neutral, and +2) or a proton at each O, or a hydride beside each metal atom, relaxed, undid that and relaxed again, and kept any form that was over 0.04 eV lower with no O–O or metal–metal bond. A wider search can still find lower ones. A sputtered or ALD film isn't made so, and its structure may differ.", "known_errors": {"levels": "At 30 sites of ten such defects in three compositions, r²SCAN's search was repeated with up to twice the starts and other random shakes. Of their 55 forms, 51 kept their energy within 0.05 eV. The other four differed by 0.3 to 0.5 eV (20 to 35% of r²SCAN's mean gap), two each way, so a search can miss a lower form. In cells four times as large, relaxed again in r²SCAN at the lower cutoff and with no new search, 55 formation energies moved by 0.13 eV, and 39 levels by 0.12 (root mean squares; both about 9% of that gap). Those of charged added O, of two holes and of two trapped electrons moved by up to 0.5. At the same structures, 16 r²SCAN levels differed in VASP by 0.04 eV, and 47 formation energies by 0.08 (root mean squares; 3 and 6% of that gap). From each method's conduction edge, 27 two-electron levels of added O, and of N, F or Cl in an O's place, lay on average 0.60 eV higher in r²SCAN than in the RPA with G₀W₀'s edge, and 0.42 higher in HSE06 (20 and 14% of G₀W₀'s gap). DD-PBE0's and HISS's differed from the RPA's by 2 and 4% of it (root mean squares)."}, "lab_check": {"levels": "No energy or level of this defect in an amorphous film was compared with a measurement, so those and their trends with composition are unchecked. We found no sound measured energy of a peroxide of In, Ga or Zn. In crystals, the enthalpies of making Li₂O₂, SrO₂ and BaO₂ from their metals' oxides and O₂ were compared with measured ones, at 298 K and with r²SCAN's harmonic modes. HSE06's were too high by 0.29 eV for each added O (a root mean square; 49% of their size), which misses our bar of 0.2 eV, DD-PBE0's by 49%, HISS's by 41% and r²SCAN's by 27%. HSE06's changes between metals were off by 17% of the measured changes, within our bar of 50%. HSE06's gap of amorphous InGaZnO₄ is 21% under measured ones, and DD-PBE0's and HISS's are 8 to 9% over."}, "density_g/cm³": 5.48, "sites": "16 in 8 cells, each an O that was chosen at random, apart from its cell's others", "of_which_had_their_hops_searched,_and_so_could_settle_lower": 16, "mean_gap_eV": {"r²SCAN": 1.67, "HSE06": 2.83, "DD-PBE0": 3.97, "HISS": 3.77, "HSE06, relaxed": 2.89}, "sites_with_a_form_from_r²SCAN's_search,_by_charge": {"0": 16, "−1": 16, "−2": 16}, "sites_with_both_even_charges,_by_the_stablest_at_the_conduction_edge": {"r²SCAN": {"−2": 16}, "HSE06": {"−2": 16}, "DD-PBE0": {"−2": 16}, "HISS": {"−2": 16}, "HSE06, relaxed": {"−2": 16}}, "the level (0/−2) from the conduction edge, in eV": {"sites": 16, "mean": {"r²SCAN": -1.15, "HSE06": -1.33, "DD-PBE0": -1.8, "HISS": -1.73, "HSE06, relaxed": -1.35}, "standard_deviation": {"r²SCAN": 0.22, "HSE06": 0.22, "DD-PBE0": 0.22, "HISS": 0.22, "HSE06, relaxed": 0.22}, "least": {"r²SCAN": -1.54, "HSE06": -1.72, "DD-PBE0": -2.2, "HISS": -2.11, "HSE06, relaxed": -1.74}, "most": {"r²SCAN": -0.89, "HSE06": -1.06, "DD-PBE0": -1.53, "HISS": -1.48, "HSE06, relaxed": -1.07}}, "the level (0/−1) from the conduction edge, in eV": {"sites": 15, "mean": {"HSE06, relaxed": -0.91}, "standard_deviation": {"HSE06, relaxed": 0.28}, "least": {"HSE06, relaxed": -1.51}, "most": {"HSE06, relaxed": -0.53}}, "the level (−1/−2) from the conduction edge, in eV": {"sites": 14, "mean": {"HSE06, relaxed": -1.76}, "standard_deviation": {"HSE06, relaxed": 0.26}, "least": {"HSE06, relaxed": -2.23}, "most": {"HSE06, relaxed": -1.46}}, "the level (0/−2) over the valence edge, in eV": {"sites": 16, "mean": {"r²SCAN": 0.52, "HSE06": 1.51, "DD-PBE0": 2.16, "HISS": 2.03, "HSE06, relaxed": 1.54}, "standard_deviation": {"r²SCAN": 0.23, "HSE06": 0.23, "DD-PBE0": 0.23, "HISS": 0.24, "HSE06, relaxed": 0.23}, "least": {"r²SCAN": 0.08, "HSE06": 1.06, "DD-PBE0": 1.72, "HISS": 1.59, "HSE06, relaxed": 1.09}, "most": {"r²SCAN": 0.8, "HSE06": 1.76, "DD-PBE0": 2.42, "HISS": 2.34, "HSE06, relaxed": 1.85}}, "the level (0/−1) over the valence edge, in eV": {"sites": 15, "mean": {"HSE06, relaxed": 1.97}, "standard_deviation": {"HSE06, relaxed": 0.31}, "least": {"HSE06, relaxed": 1.32}, "most": {"HSE06, relaxed": 2.43}}, "the level (−1/−2) over the valence edge, in eV": {"sites": 14, "mean": {"HSE06, relaxed": 1.13}, "standard_deviation": {"HSE06, relaxed": 0.27}, "least": {"HSE06, relaxed": 0.64}, "most": {"HSE06, relaxed": 1.54}}, "the correlation energy U, which is the second electron's level less the first's, in eV": {"sites": 15, "mean": {"HSE06, relaxed": -0.83}, "standard_deviation": {"HSE06, relaxed": 0.32}, "least": {"HSE06, relaxed": -1.3}, "most": {"HSE06, relaxed": -0.29}}, "the formation energy at charge 0, in eV": {"sites": 16, "mean": {"r²SCAN": 0.85, "HSE06": 1.02, "DD-PBE0": 1.01, "HISS": 0.96, "HSE06, relaxed": 1.01}, "standard_deviation": {"r²SCAN": 0.19, "HSE06": 0.2, "DD-PBE0": 0.2, "HISS": 0.23, "HSE06, relaxed": 0.2}, "least": {"r²SCAN": 0.48, "HSE06": 0.62, "DD-PBE0": 0.59, "HISS": 0.5, "HSE06, relaxed": 0.6}, "most": {"r²SCAN": 1.16, "HSE06": 1.35, "DD-PBE0": 1.34, "HISS": 1.31, "HSE06, relaxed": 1.33}}, "the formation energy at charge −1, in eV": {"sites": 14, "mean": {"HSE06, relaxed": 0.07}, "standard_deviation": {"HSE06, relaxed": 0.27}, "least": {"HSE06, relaxed": -0.55}, "most": {"HSE06, relaxed": 0.55}}, "the formation energy at charge −2, in eV": {"sites": 15, "mean": {"r²SCAN": -1.48, "HSE06": -1.65, "DD-PBE0": -2.62, "HISS": -2.52, "HSE06, relaxed": -1.71}, "standard_deviation": {"r²SCAN": 0.41, "HSE06": 0.4, "DD-PBE0": 0.4, "HISS": 0.41, "HSE06, relaxed": 0.4}, "least": {"r²SCAN": -2.34, "HSE06": -2.47, "DD-PBE0": -3.42, "HISS": -3.22, "HSE06, relaxed": -2.51}, "most": {"r²SCAN": -0.91, "HSE06": -1.08, "DD-PBE0": -2.05, "HISS": -1.95, "HSE06, relaxed": -1.14}, "HSE06's_mean_by_the_metals": {"Ga2Zn": "-2.01 at 4 sites", "InGaZn": "-1.77 at 3 sites"}}}